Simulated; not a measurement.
{"formula": "SrLa2Cu2", "space_group": "P4/mbm", "property": "Bader charges", "method": {"name": "r²SCAN, with Bader's analysis of the density", "program": "our DFT code", "known_error": "In our tests on over 100 crystals, our DFT code's and VASP's mean charges of an element differed by 0.01 e in the median, and by about 0.3 e at most, in perchlorates, where our DFT code's match a calculation with all the electrons."}, "notes": ["A Bader charge is not an oxidation state: in a salt it's usually smaller, and in an alloy it also counts how the atoms share the space.", "Our own script averages the atoms' charges, and gives any maximum of the density on a bond between two like atoms of a non-metal or metalloid to those atoms.", "Electrons between the atoms, as in an electride, count as an atom's unless the density has a maximum there."], "structure": {"cell": {"a": 8.446, "c": 4.013}, "sites": [["Sr", "2a", 0, 0, 0], ["La", "4h", 0.1529, 0.6529, 0.5], ["Cu", "4g", 0.3845, 0.8845, 0]], "relaxed_in": "r²SCAN", "starting_structure": "a calculated one from the Alexandria database"}, "values": {"mean_charges_e": {"Sr": 0.85, "La": 0.97, "Cu": -1.4}, "mean_basin_volumes_Å3": {"Sr": 26.1, "La": 29.5, "Cu": 29.0}}, "ground_state": {"method": "r²SCAN", "program": "our DFT code", "energy_above_hull_meV_per_atom": 122, "magnetic_order": "none"}, "run_times": {"this_property": ["Our DFT code, r²SCAN single point with Bader charges (10 atoms, 300 k-points): 43 s on 4 vCPUs (Intel Xeon)."]}}